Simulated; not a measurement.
{"formula": "V4Al41", "space_group": "F-43m", "property": "electric field gradients and quadrupole couplings", "method": {"name": "r²SCAN", "program": "dft", "known_error": "In our tests on 74 crystals, 83 quadrupole couplings of various elements lay typically 10% from the measured ones, and within 25% four times in five, though small ones can be far off."}, "notes": ["The gradients are for atoms at rest. Vzz is the tensor's principal value of largest size. A coupling is the size of eQVzz/h, for the isotope's tabulated quadrupole moment Q (Stone, IAEA, INDC(NDS)-0833, 2021). A site's number counts its element's sites in the structure's order."], "caution": "Some of these results are doubtful; see the notes after them.", "structure": {"cell": {"a": 14.344}, "sites": [["V", "16e", 0.3749, 0.3749, 0.3749], ["Al", "4a", 0, 0, 0], ["Al", "16e", 0.8762, 0.8762, 0.8762], ["Al", "24f", 0.3602, 0, 0], ["Al", "24g", 0.1105, 0.25, 0.25], ["Al", "48h", 0.0655, 0.0655, 0.1987], ["Al", "48h", 0.1846, 0.1846, 0.5514]], "relaxed_in": "r²SCAN", "starting_structure": "a calculated one from the Materials Project"}, "values": {"sites": {"V": {"Vzz_1e21_V_per_m2": -2.47, "asymmetry": 0.0, "isotope": "51V", "quadrupole_coupling_size_MHz": 3.1, "highest_NQR_line_MHz": 0.664}, "Al1": {"Vzz_1e21_V_per_m2": 0.0}, "Al2": {"Vzz_1e21_V_per_m2": 0.66, "asymmetry": 0.0, "Vzz_axis": "along ⟨111⟩ (towards a neighbouring Al)", "isotope": "27Al", "quadrupole_coupling_size_MHz": 2.33, "highest_NQR_line_MHz": 0.699}, "Al3": {"Vzz_1e21_V_per_m2": -3.96, "asymmetry": 0.12, "Vzz_axis": "along ⟨110⟩ (towards a neighbouring V)", "isotope": "27Al", "quadrupole_coupling_size_MHz": 14.0, "highest_NQR_line_MHz": 4.2}, "Al4": {"Vzz_1e21_V_per_m2": -3.97, "asymmetry": 0.13, "Vzz_axis": "along ⟨110⟩ (towards a neighbouring V)", "isotope": "27Al", "quadrupole_coupling_size_MHz": 14.1, "highest_NQR_line_MHz": 4.21}, "Al5": {"Vzz_1e21_V_per_m2": 1.56, "asymmetry": 0.6, "Vzz_axis": "along ⟨110⟩", "isotope": "27Al", "quadrupole_coupling_size_MHz": 5.53, "highest_NQR_line_MHz": 1.56}, "Al6": {"Vzz_1e21_V_per_m2": 1.6, "asymmetry": 0.48, "Vzz_axis": "along ⟨110⟩", "isotope": "27Al", "quadrupole_coupling_size_MHz": 5.66, "highest_NQR_line_MHz": 1.63}}}, "ground_state": {"method": "r²SCAN", "program": "dft", "energy_above_hull_meV_per_atom": 31, "magnetic_order": "none"}, "notes_on_the_results": {"notes": ["At Al2, a coarser mesh of k-points changes the gradient by 7%.", "By Löwdin's projections, Al3's p orbital along the axis of Vzz holds 0.84 electrons, and the two across it 0.66 each on average; Al4's p orbital along the axis of Vzz holds 0.84 electrons, and the two across it 0.66 each on average; Al6's p orbital along the axis of Vzz holds 0.68 electrons, and the two across it 0.73 each on average. These counts move charge from anions to cations, so they compare only between sites with like neighbours, and to about 0.03 electron. In our tests an imbalance of under 0.2 electron followed the gradient poorly.", "At V, a coarser mesh of k-points may change the gradient by up to a quarter, or by 0.04 × 10²¹ V/m² where it is small."]}, "run_times": {"this_property": ["r²SCAN single point with electric field gradients, 2 runs (45 atoms): 10 s (4×4×4 k-mesh) and 16 s (5×5×5 k-mesh) on 16 vCPUs (AMD EPYC).", "r²SCAN single point (45 atoms, 5×5×5 k-mesh): 19 s on 16 vCPUs (AMD EPYC).", "Together these used 12 vCPU-minutes."]}}